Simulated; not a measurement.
{"formula": "Na3PaU2S6", "space_group": "C2/m", "property": "electric field gradients and quadrupole couplings", "method": {"name": "r²SCAN", "program": "dft", "known_error": "In our tests on 74 crystals, none a known magnet or with a U, 83 quadrupole couplings lay typically 10% from the measured ones, but small ones can be far off, and in four salts with nearly degenerate d orbitals Fe's Mössbauer splittings were mostly 1.6 to 3 times too large."}, "notes": ["The gradients are for atoms at rest. Vzz is the tensor's principal value of largest size. A coupling is the size of eQVzz/h, for the isotope's tabulated quadrupole moment Q (Stone, IAEA, INDC(NDS)-0833, 2021). A site's number counts its element's sites in the structure's order.", "Spin–orbit coupling is left out, which can move the gradients at and beside Pa and U. In our tests it moved some heavy elements' by next to nothing, and Bi's in Bi₂Se₃ by over half.", "The gradients are those of the magnetic state, whose order, uneven filling of the orbitals or slight distortion can give a site a gradient or an asymmetry that the structure's symmetry forbids. Where it makes a site's atoms differ, the largest is given. An NQR line leaves out the hyperfine field of that order, which would split it.", "The remaining notes are on the crystal's structure and ground state.", "Few compounds of Pa have been made, so a missing competing phase is likelier than usual.", "A partly filled 5f shell has several states in r²SCAN, and a calculation can end in one that is up to 0.1 eV per atom above the lowest, with another gap and another ranking of the magnetic orders.", "The ground state's moments on protactinium and uranium are the spins alone, without the orbital moments that spin–orbit coupling brings. The real moments on protactinium and uranium, and their order, may be quite different, or they may vanish.", "r²SCAN puts the filled 5f levels of protactinium and uranium too high and the empty ones too low, which can close a gap.", "r²SCAN can give a metal moments that are too large, or that the real one lacks, and can choose the wrong order."], "caution": "Some of these results are doubtful; see the notes after them.", "structure": {"cell": {"a": 6.862, "b": 11.884, "c": 7.18, "beta": 108.59}, "sites": [["Na", "2a", 0, 0, 0], ["Na", "4g", 0, 0.3323, 0], ["Pa", "2d", 0, 0.5, 0.5], ["U", "4h", 0, 0.1667, 0.5], ["S", "4i", 0.2512, 0, 0.7369], ["S", "8j", 0.2431, 0.3361, 0.7375]], "relaxed_in": "r²SCAN", "starting_structure": "a calculated one from the Alexandria database"}, "values": {"sites": {"Na1": {"Vzz_1e21_V_per_m2": -0.21, "asymmetry": 0.55, "Vzz_axis": "at 44° to its shortest bond (to S)", "isotope": "23Na", "quadrupole_coupling_size_MHz": 0.54, "highest_NQR_line_MHz": 0.283}, "Na2": {"Vzz_1e21_V_per_m2": -0.18, "asymmetry": 0.1, "Vzz_axis": "at 38° to its shortest bond (to S)", "isotope": "23Na", "quadrupole_coupling_size_MHz": 0.458, "highest_NQR_line_MHz": 0.229}, "Pa": {"Vzz_1e21_V_per_m2": null}, "U": {"Vzz_1e21_V_per_m2": null}, "S1": {"Vzz_1e21_V_per_m2": -0.43, "asymmetry": 0.03, "isotope": "33S", "quadrupole_coupling_size_MHz": 0.729, "highest_NQR_line_MHz": 0.365}, "S2": {"Vzz_1e21_V_per_m2": -0.43, "asymmetry": 0.13, "isotope": "33S", "quadrupole_coupling_size_MHz": 0.718, "highest_NQR_line_MHz": 0.36}}}, "ground_state": {"method": "r²SCAN", "program": "dft", "energy_above_hull_meV_per_atom": 15, "magnetic_order": "antiferromagnetic"}, "notes_on_the_results": {"notes": ["In 10²¹ V/m², Vzz comes out as −0.51 (asymmetry 0.92) at Pa and +8.7 (asymmetry 0.03) at U. That isn't given as a value, since the f shell may be partly filled, and this calculation can't be relied on for which of its orbitals are filled.", "At S1 and S2, a coarser mesh of k-points may change the gradient by up to a quarter, or by 0.04 × 10²¹ V/m² where it is small.", "Where the asymmetry is near 1, Vzz's sign and axis say little."]}, "run_times": {"this_property": ["r²SCAN single point with electric field gradients, 2 runs (24 atoms, spin-polarised): 4.0 min (168 k-points) and 4.4 min (384 k-points) on 16 vCPUs (Intel Xeon)."]}}